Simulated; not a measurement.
{"formula": "Ca2Cu3ZnAs4", "space_group": "P-4m2", "property": "electric field gradients and quadrupole couplings", "method": {"name": "r²SCAN", "program": "dft", "known_error": "In our tests on 74 crystals, 83 quadrupole couplings of various elements lay typically 10% from the measured ones, and within 25% four times in five, though small ones can be far off."}, "notes": ["The gradients are for atoms at rest. Vzz is the tensor's principal value of largest size. A coupling is the size of eQVzz/h, for the isotope's tabulated quadrupole moment Q (Stone, IAEA, INDC(NDS)-0833, 2021). A site's number counts its element's sites in the structure's order."], "caution": "Some of these results are doubtful; see the notes after them.", "structure": {"cell": {"a": 4.22, "c": 10.185}, "sites": [["Ca", "2g", 0, 0.5, 0.2593], ["Cu", "1a", 0, 0, 0], ["Cu", "2g", 0, 0.5, 0.6268], ["Zn", "1b", 0.5, 0.5, 0], ["As", "1c", 0.5, 0.5, 0.5], ["As", "1d", 0, 0, 0.5], ["As", "2g", 0, 0.5, 0.8595]], "relaxed_in": "r²SCAN", "starting_structure": "a calculated one from the Alexandria database"}, "values": {"sites": {"Ca": {"Vzz_1e21_V_per_m2": 0.7, "asymmetry": 0.37, "isotope": "43Ca", "quadrupole_coupling_size_MHz": 0.693, "highest_NQR_line_MHz": 0.146}, "Cu1": {"Vzz_1e21_V_per_m2": -1.22, "asymmetry": 0.0, "Vzz_axis": "along c", "isotope": "63Cu", "quadrupole_coupling_size_MHz": 6.49, "highest_NQR_line_MHz": 3.25}, "Cu2": {"Vzz_1e21_V_per_m2": -2.12, "asymmetry": 0.19, "Vzz_axis": "along c (towards a neighbouring As)", "isotope": "63Cu", "quadrupole_coupling_size_MHz": 11.3, "highest_NQR_line_MHz": 5.66}, "Zn": {"Vzz_1e21_V_per_m2": -0.73, "asymmetry": 0.0, "isotope": "67Zn", "quadrupole_coupling_size_MHz": 2.15, "highest_NQR_line_MHz": 0.645}, "As1": {"Vzz_1e21_V_per_m2": -16.7, "asymmetry": 0.0, "isotope": "75As", "quadrupole_coupling_size_MHz": 126, "highest_NQR_line_MHz": 62.8}, "As2": {"Vzz_1e21_V_per_m2": -17.4, "asymmetry": 0.0, "isotope": "75As", "quadrupole_coupling_size_MHz": 131, "highest_NQR_line_MHz": 65.5}, "As3": {"Vzz_1e21_V_per_m2": -3.32, "asymmetry": 0.91, "isotope": "75As", "quadrupole_coupling_size_MHz": 25.0, "highest_NQR_line_MHz": 14.1}}}, "ground_state": {"method": "r²SCAN", "program": "dft", "energy_above_hull_meV_per_atom": 55, "magnetic_order": "none"}, "notes_on_the_results": {"notes": ["By Löwdin's projections, Cu1's d orbitals hold 9.81 electrons, and dxy + dx²−y² − (dxz + dyz)/2 − dz² is 0.00, with z along the axis of Vzz; Cu2's d orbitals hold 9.72 electrons, and dxy + dx²−y² − (dxz + dyz)/2 − dz² is −0.01, with z along the axis of Vzz. These counts move charge from anions to cations, so they compare only between sites with like neighbours, and to about 0.03 electron. A positive imbalance makes Vzz more positive, but uneven p orbitals, which aren't counted, often outweigh it.", "At Ca, Zn, As1, As2 and As3, a coarser mesh of k-points may change the gradient by up to a quarter, or by 0.04 × 10²¹ V/m² where it is small.", "Where the asymmetry is near 1, Vzz's sign and axis say little."]}, "run_times": {"this_property": ["r²SCAN single point with electric field gradients (10 atoms, 2,250 k-points): 39 s on 16 vCPUs (AMD EPYC).", "r²SCAN single point with electric field gradients (10 atoms, 1,024 k-points): 63 s on 4 vCPUs (AMD EPYC).", "r²SCAN single point (10 atoms, 486 k-points): 52 s on 4 vCPUs (AMD EPYC).", "Together these used 18 vCPU-minutes."]}}